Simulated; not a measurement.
{"material": "amorphous SiO₂/largely crystalline HfO₂ with an oxide layer of 75% Ba and 25% Ta", "family": "dipole layers between amorphous silica and largely crystalline hafnia", "design": {"dopant": "Ta", "codopant": "Ba", "share": 75}, "added_cations_1e14_per_cm2": {"Ba": 5.44, "Ta": 1.81}, "method": "Learned potentials made this structure. NEP89 quenched the two films, and PET-MAD relaxed them, and then, with every mass set to 25 u, melted the middle of the stack at 5000 K, held it at 3200 K for 4.5 ps, cooled it to 1400 K in 9 ps and then to 100 K, and relaxed it. r²SCAN at 500 eV (PAW, Γ point, dipole correction) then relaxed it for up to 12 steps, towards 0.12 eV/Å. Atoms tagged 0 stayed where the potentials put them, and those tagged 2 moved as one body. The undoped stacks' and crystalline oxides' values were calculated beforehand in the DFT code, with the same PAW files. A threshold shift is the vacuum step of a blank, which is the same stack with a layer of HfO₂, less this stack's.", "check_against_measurements": "This method missed its check: for six elements, differences between mean shifts were 0.32 V off, where 0.25 was allowed and predicting no change gives 0.44. That supports a large change's direction, and not its size. The other quantities are unchecked. No measured shift was compared for Ba.", "limits": "There is no silicon channel, gate metal or fixed charge, and the layer was put at the interface by hand. The potentials have no explicit long-range electrostatics. PET-MAD's energies favour large dipoles more than r²SCAN's do, so it probably exaggerates differences between layers. The slab's free faces can set its gap. The melt's height is fixed by an assumed volume for each oxide, which the added thickness mostly repeats.", "note": "This is one small glass. Its step scatters from glass to glass by 0.6 to 1.2 V, depending on the layer, so only the mean of many is a prediction. A state's shares are as the DFT code divides it among the atoms, and another division would give other shares.", "zero_of_the_shifts": "The blank only adds HfO₂ to HfO₂, which should shift nothing, yet its vacuum step lies 0.26 ± 0.05 V from that of the stack with no layer, for an unknown cause. So the zero of these shifts is unsure by about that much, and those from the blank were mostly more negative than the measured ones.", "threshold_shift_of_all_cells_V": {"mean": -1.09, "standard_error": 0.079, "cells": 127, "mean_from_the_stack_with_no_layer": -0.825}, "r2SCAN": {"vacuum_step_hafnia_less_silica_eV": -0.361, "slab_gap_eV": 4.234, "highest_filled_state_shares": {"Si": 0.0, "O": 0.95, "Hf": 0.05, "Ba": 0.0, "Ta": 0.0}, "lowest_empty_state_shares": {"Si": 0.03, "O": 0.41, "Hf": 0.05, "Ba": 0.06, "Ta": 0.45}, "threshold_shift_V": -1.112, "largest_force_left_eV_per_angstrom": 0.111, "dopants": {"Ba": {"effective_coordination_number": 6.3, "oxygen_bond_angstrom": 2.75, "share_of_its_oxygens_on_Si": 0.26, "share_of_its_oxygens_on_Hf": 0.67}, "Ta": {"effective_coordination_number": 4.56, "oxygen_bond_angstrom": 1.916, "share_of_its_oxygens_on_Si": 0.22, "share_of_its_oxygens_on_Hf": 0.44}}, "Si_O_Si_bridges": 45, "oxygens_on_one_Si": 6, "O_O_bonds": 0}, "structure_from_the_learned_potentials": {"cell_angstrom": [10.5, 10.5, 30.0], "elements": "Si Si O O O O O Si O O Si O O O Si O O O Si O O Si Si O O O O Si O O O O Si O Si O Si O Si O O O O O Si O Si Si Si O O Si Si O O O O O O Si O O O O O Si O Si Si O Si O O O O Hf O Hf Hf Hf O O O O O O Hf Hf Hf O O O Hf Hf Hf O O O O O Hf O O O O Hf Hf O O Hf O Hf O O O Hf Hf O O O Hf Hf O O Hf O Hf Hf O Hf O Hf O O O O O O O O O O O O O Ba O Ta O Ba O O O O Ta Ba O Ba Ba O O O Ba", "tags": "0001110101000000110010010001101100011110110111111000000001011011000101102221221221121121121221121121222211112222121212121211112221221111111122221111111111111111111", "positions_angstrom": [[7.484, 8.54, 6.404], [7.099, 0.85, 6.392], [1.597, 6.34, 6.062], [5.886, 1.286, 12.159], [8.051, 4.765, 12.079], [3.682, 4.307, 17.669], [4.735, 9.194, 9.07], [2.272, 9.977, 12.578], [6.748, 2.186, 5.526], [10.168, 1.126, 11.425], [2.865, 2.581, 6.529], [6.34, 3.605, 7.637], [8.898, 7.745, 6.451], [1.711, 3.65, 6.092], [1.023, 4.974, 6.703], [5.766, 0.5, 7.292], [4.064, 6.138, 11.947], [2.134, 4.609, 12.688], [5.43, 6.338, 6.167], [4.28, 2.982, 5.889], [1.99, 1.952, 10.289], [6.027, 9.98, 8.543], [9.657, 0.68, 8.223], [9.286, 4.682, 9.674], [5.428, 6.012, 7.782], [2.886, 7.628, 8.018], [1.308, 4.886, 8.305], [3.529, 4.612, 11.904], [0.569, 5.926, 10.985], [9.919, 5.189, 6.511], [6.702, 0.246, 9.81], [5.588, 8.209, 11.771], [6.574, 5.019, 8.419], [10.076, 2.051, 9.017], [5.82, 3.424, 6.096], [3.399, 4.163, 10.34], [6.228, 1.589, 10.586], [4.374, 3.381, 12.648], [4.047, 7.778, 11.674], [6.456, 7.503, 5.738], [4.775, 2.007, 9.985], [0.186, 3.49, 11.334], [7.07, 8.876, 7.952], [3.249, 8.678, 12.838], [8.002, 4.172, 10.624], [6.64, 4.924, 10.001], [0.567, 4.759, 12.288], [4.508, 1.771, 12.977], [10.311, 10.078, 10.989], [3.097, 2.569, 8.128], [2.08, 8.963, 5.932], [1.762, 10.338, 6.763], [2.645, 7.499, 6.414], [8.332, 1.097, 7.412], [2.472, 10.2, 8.206], [7.482, 9.965, 5.592], [10.321, 6.966, 8.462], [3.094, 8.143, 10.389], [4.007, 6.961, 5.724], [0.202, 5.575, 9.417], [3.245, 0.824, 12.545], [2.395, 1.121, 6.008], [9.727, 10.014, 9.433], [7.505, 2.606, 10.52], [0.201, 0.15, 7.092], [9.241, 6.435, 7.341], [7.943, 5.784, 8.032], [0.392, 2.191, 10.455], [3.154, 8.936, 8.94], [1.423, 9.821, 11.165], [3.316, 2.678, 9.693], [5.884, 4.93, 5.44], [5.603, 4.31, 22.544], [5.605, 7.81, 22.537], [8.131, 0.817, 22.738], [6.001, 7.771, 20.389], [8.128, 7.815, 22.735], [4.347, 0.81, 24.121], [0.225, 4.455, 20.41], [9.596, 4.312, 24.133], [2.877, 7.807, 22.728], [9.755, 6.122, 19.91], [1.679, 6.003, 20.907], [0.356, 0.823, 22.54], [9.446, 2.949, 20.0], [6.942, 5.997, 21.002], [4.348, 4.308, 24.126], [5.756, 0.698, 20.172], [0.488, 7.705, 20.219], [5.636, 2.562, 24.501], [6.789, 9.602, 20.954], [0.352, 4.31, 22.55], [9.597, 7.813, 24.122], [2.812, 2.582, 19.075], [5.707, 4.462, 20.483], [3.197, 2.556, 24.556], [1.786, 7.347, 18.757], [3.829, 3.92, 20.155], [0.388, 9.565, 24.484], [3.33, 1.714, 17.205], [1.765, 9.561, 23.017], [0.354, 7.809, 22.539], [2.881, 0.813, 22.731], [3.198, 9.558, 24.542], [8.877, 0.572, 19.386], [0.145, 0.988, 20.364], [8.087, 2.686, 18.491], [6.608, 2.543, 20.754], [8.447, 6.068, 24.555], [9.6, 0.814, 24.124], [5.607, 0.82, 22.542], [1.761, 2.56, 23.03], [4.273, 6.798, 17.595], [5.636, 9.561, 24.489], [1.468, 2.561, 20.876], [7.013, 6.063, 23.026], [5.488, 4.975, 17.052], [8.128, 4.314, 22.747], [5.043, 9.132, 19.12], [3.198, 6.063, 24.552], [3.032, 5.781, 19.023], [7.015, 9.565, 23.025], [6.436, 6.553, 16.196], [4.556, 6.319, 20.214], [5.122, 1.45, 16.542], [10.303, 9.864, 16.107], [4.345, 7.808, 24.116], [1.76, 6.058, 23.029], [8.449, 9.564, 24.553], [5.786, 8.194, 17.364], [0.387, 6.065, 24.501], [7.012, 2.564, 23.032], [1.125, 9.659, 20.752], [6.291, 1.405, 18.283], [5.042, 9.878, 16.369], [8.983, 3.986, 17.284], [1.406, 4.26, 18.788], [7.002, 7.394, 18.749], [10.002, 8.753, 18.672], [6.568, 4.319, 18.615], [8.449, 2.563, 24.56], [5.636, 6.062, 24.493], [0.388, 2.56, 24.503], [2.877, 4.309, 22.744], [8.858, 1.464, 17.012], [8.042, 3.32, 14.182], [4.921, 1.406, 14.475], [9.745, 9.718, 14.211], [3.871, 1.075, 19.887], [6.26, 9.502, 13.999], [5.948, 3.314, 16.052], [1.113, 1.257, 18.644], [7.633, 9.263, 16.997], [9.518, 9.21, 12.069], [9.103, 10.125, 17.638], [7.928, 7.316, 11.372], [8.656, 8.266, 14.338], [0.574, 2.838, 16.464], [8.967, 6.55, 17.313], [8.579, 0.61, 14.121], [1.162, 10.085, 13.737], [10.257, 4.76, 13.645], [2.606, 9.648, 17.998]]}, "structure_after_r2SCAN": {"cell_angstrom": [10.5, 10.5, 30.0], "elements": "Si Si O O O O O Si O O Si O O O Si O O O Si O O Si Si O O O O Si O O O O Si O Si O Si O Si O O O O O Si O Si Si Si O O Si Si O O O O O O Si O O O O O Si O Si Si O Si O O O O Hf O Hf Hf Hf O O O O O O Hf Hf Hf O O O Hf Hf Hf O O O O O Hf O O O O Hf Hf O O Hf O Hf O O O Hf Hf O O O Hf Hf O O Hf O Hf Hf O Hf O Hf O O O O O O O O O O O O O Ba O Ta O Ba O O O O Ta Ba O Ba Ba O O O Ba", "tags": "0001110101000000110010010001101100011110110111111000000001011011000101102221221221121121121221121121222211112222121212121211112221221111111122221111111111111111111", "positions_angstrom": [[7.484, 8.54, 6.404], [7.099, 0.85, 6.392], [1.597, 6.34, 6.062], [5.838, 1.354, 12.064], [7.986, 4.579, 12.125], [2.958, 5.115, 17.245], [4.735, 9.194, 9.07], [2.224, 10.083, 12.608], [6.748, 2.186, 5.526], [10.142, 1.14, 11.414], [2.865, 2.581, 6.529], [6.34, 3.605, 7.637], [8.898, 7.745, 6.451], [1.711, 3.65, 6.092], [1.023, 4.974, 6.703], [5.766, 0.5, 7.292], [3.972, 6.236, 11.98], [2.11, 4.584, 12.654], [5.43, 6.338, 6.167], [4.28, 2.982, 5.889], [1.962, 2.089, 10.326], [6.027, 9.98, 8.543], [9.657, 0.68, 8.223], [9.301, 4.707, 9.712], [5.428, 6.012, 7.782], [2.886, 7.628, 8.018], [1.308, 4.886, 8.305], [3.483, 4.715, 11.826], [0.678, 5.958, 10.895], [9.919, 5.189, 6.511], [6.673, 0.276, 9.787], [5.574, 8.241, 11.836], [6.574, 5.019, 8.419], [10.076, 2.051, 9.017], [5.82, 3.424, 6.096], [3.362, 4.296, 10.253], [6.21, 1.644, 10.504], [4.392, 3.508, 12.484], [4.028, 7.869, 11.697], [6.456, 7.503, 5.738], [4.748, 2.102, 9.952], [0.109, 3.524, 11.429], [7.07, 8.876, 7.952], [3.227, 8.802, 12.846], [7.987, 4.165, 10.611], [6.64, 4.936, 10.002], [0.576, 4.891, 12.208], [4.492, 1.923, 12.856], [10.311, 10.095, 10.96], [3.097, 2.569, 8.128], [2.08, 8.963, 5.932], [1.762, 10.338, 6.763], [2.645, 7.499, 6.414], [8.332, 1.097, 7.412], [2.472, 10.2, 8.206], [7.482, 9.965, 5.592], [10.321, 6.966, 8.462], [3.069, 8.198, 10.405], [4.007, 6.961, 5.724], [0.199, 5.594, 9.383], [3.218, 0.933, 12.612], [2.395, 1.121, 6.008], [9.74, 10.019, 9.414], [7.507, 2.611, 10.381], [0.201, 0.15, 7.092], [9.241, 6.435, 7.341], [7.943, 5.784, 8.032], [0.347, 2.252, 10.485], [3.154, 8.936, 8.94], [1.432, 9.914, 11.171], [3.288, 2.774, 9.681], [5.884, 4.93, 5.44], [4.958, 5.209, 22.177], [4.96, 8.71, 22.17], [7.485, 1.716, 22.371], [5.326, 8.653, 20.06], [7.482, 8.714, 22.368], [3.701, 1.709, 23.754], [-0.411, 5.322, 20.066], [8.951, 5.212, 23.766], [2.231, 8.706, 22.361], [9.105, 6.975, 19.604], [1.041, 6.879, 20.543], [-0.289, 1.722, 22.172], [8.809, 3.825, 19.629], [6.299, 6.879, 20.634], [3.703, 5.207, 23.759], [5.125, 1.63, 19.907], [-0.167, 8.573, 19.875], [4.991, 3.461, 24.134], [6.141, 10.501, 20.575], [-0.293, 5.21, 22.183], [8.951, 8.713, 23.755], [2.182, 3.43, 18.679], [5.073, 5.36, 20.104], [2.552, 3.455, 24.188], [1.093, 8.195, 18.382], [3.2, 4.796, 19.738], [-0.257, 10.464, 24.117], [2.715, 2.533, 16.796], [1.12, 10.46, 22.65], [-0.291, 8.708, 22.172], [2.235, 1.712, 22.363], [2.552, 10.457, 24.175], [8.279, 1.482, 18.925], [-0.465, 1.878, 19.977], [7.523, 3.478, 18.086], [5.976, 3.436, 20.414], [7.802, 6.968, 24.187], [8.955, 1.713, 23.757], [4.962, 1.72, 22.175], [1.115, 3.46, 22.662], [3.588, 7.55, 17.225], [4.991, 10.46, 24.121], [0.839, 3.446, 20.502], [6.367, 6.962, 22.659], [4.79, 5.736, 16.631], [7.483, 5.213, 22.38], [4.276, 9.866, 18.8], [2.553, 6.962, 24.185], [2.366, 6.63, 18.672], [6.37, 10.464, 22.658], [5.733, 7.368, 15.797], [3.908, 7.167, 19.864], [4.536, 2.131, 16.321], [9.882, 10.506, 15.936], [3.7, 8.707, 23.749], [1.115, 6.957, 22.662], [7.804, 10.463, 24.186], [5.036, 8.969, 17.087], [-0.258, 6.964, 24.133], [6.367, 3.463, 22.664], [0.478, 10.545, 20.367], [5.718, 2.196, 17.973], [4.271, 10.594, 16.125], [8.389, 4.737, 16.853], [0.747, 5.151, 18.423], [6.331, 8.263, 18.416], [9.233, 9.572, 18.41], [5.908, 5.15, 18.201], [7.803, 3.462, 24.193], [4.991, 6.961, 24.126], [-0.257, 3.459, 24.136], [2.232, 5.208, 22.377], [8.211, 2.209, 16.513], [7.424, 3.246, 14.237], [5.056, 1.798, 14.341], [9.589, 9.963, 14.073], [3.263, 1.959, 19.494], [6.008, 9.717, 13.969], [5.243, 4.024, 15.722], [0.493, 2.154, 18.27], [6.993, 10.047, 16.572], [9.542, 9.206, 12.043], [8.467, 10.911, 17.253], [8.009, 7.126, 12.186], [8.584, 8.461, 14.408], [0.235, 4.074, 15.984], [8.242, 7.312, 17.078], [8.332, 0.714, 13.749], [1.083, 10.184, 13.748], [10.251, 5.286, 13.493], [1.87, 10.486, 17.552]]}, "run_times": ["melt and quench of 2 cells with the learned potential PET-MAD, 64 runs (163 atoms): 2,052 to 5,131 s each on 4 vCPUs (AMD EPYC, Intel Xeon).", "r²SCAN relaxation, 128 runs (163 atoms): 124 to 1,197 s each on 16 vCPUs (AMD EPYC, Intel Xeon).", "HSE06 single point, 4 runs (163 atoms): 412 to 1,347 s each on 16 vCPUs (AMD EPYC, Intel Xeon)."]}